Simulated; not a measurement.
{"formula": "K2ZnPo2", "space_group": "Ibam", "property": "refractive index and optical absorption", "method": {"name": "r²SCAN with spin–orbit coupling, by independent particles, with the shift that would give HSE06's gap without the coupling, and without excitons, local fields or phonons", "program": "dft", "known_error": "In our tests it missed 15 measured gaps of compounds of Tl, Pb or Bi by 0.4 eV on average, mostly too low, and eight refractive indices were 4% too high."}, "notes": ["Each transition is smeared by 0.1 eV, which limits how well an onset is placed.", "The remaining notes are on the crystal's structure and ground state.", "Nearly all the compounds of Po from which the hull is built are copies of like elements' compounds, so a missing competing phase is likelier than usual.", "Without spin–orbit coupling, the gap in r²SCAN+rVV10 of a compound of Pb, Bi or Po can be far wider than the real one, as it is in PbTe and Bi₂Te₃.", "With spin–orbit coupling a gap in r²SCAN+rVV10 is usually too narrow, so it needn't be nearer the real one than the gap without."], "caution": "Some of these results are doubtful; see the notes after them.", "structure": {"cell": {"a": 7.366, "b": 14.282, "c": 7.067}, "sites": [["K", "8j", 0.1871, 0.3615, 0], ["Zn", "4a", 0, 0, 0.25], ["Po", "8j", 0.1973, 0.1101, 0]], "relaxed_in": "r²SCAN+rVV10", "starting_structure": "a guess, made by putting other elements into another crystal's structure, with its cell estimated from like compounds, by learned potentials and a fit to DFT's volumes"}, "values": {"refractive_index_at_long_wavelengths": 2.5, "electronic_permittivity": 6.26, "refractive_index_at_589_nm": 2.9, "refractive_index_at_589_nm_by_polarisation": {"along a": 2.77, "along b": 2.88, "along c": 3.06}, "birefringence_at_long_wavelengths": 0.187, "birefringence_at_589_nm": 0.296, "abbe_number": null, "onset_of_direct_absorption_at_1_per_μm_eV": 1.5, "onset_above_band_gap_eV": 0.12, "onset_of_direct_absorption_at_10_per_μm_eV": 2.26, "direct_absorption_at_589_nm_per_μm": 6.0, "efficiency_of_an_ideal_solar_cell_0.5_μm_thick_by_direct_absorption_percent": 30.4}, "ground_state": {"method": "r²SCAN+rVV10", "program": "dft", "energy_above_hull_meV_per_atom": 0, "magnetic_order": "none"}, "notes_on_the_results": {"notes": ["Every transition is moved up by 0.21 eV, which without the coupling would make the least direct gap 2.04 eV, as in HSE06. The coupling narrows r²SCAN's least direct gap by 0.66 eV, to 1.17 eV, which the shift makes 1.38 eV. It narrows r²SCAN's band gap by 0.66 eV, and the same change turns the 2.04 eV in HSE06 into 1.38 eV.", "The absorption at 589 nm is rough: near that height above the edge, a sum on this k-mesh without the coupling is up to 20% off the converged absorption. The absorption that is given below without the coupling is the converged one.", "The polarisations' onsets lie close together: their spread, from where one reaches 1 per μm to where all do, is 0.01 eV.", "Up to 8 eV, the mean ε₂, smoothed by 0.1 eV, has a peak of 9.1 at 4.1 eV.", "Light of 589 nm lies above the direct gap, so the index there is the real part of a complex one, which we haven't tested and which can change fast with the wavelength. The mean index rises by 0.1068 from 656 to 486 nm, for an Abbe number of 17.9, which doesn't count, since the crystal absorbs at or near those wavelengths.", "Sunlight (AM1.5G) offers 33.7 mA/cm² above the band gap of 1.38 eV, of which a film 500 nm thick on a mirror, with no reflection at its front, absorbs 30.6. With only the radiative loss of a perfect absorber with that gap, a film's efficiency would be 30.4%.", "Without the coupling, by the same functional and shift, absorption would reach 1 per μm at 2.12 eV, which is 0.08 eV above its band gap of 2.04 eV; at 589 nm the absorption would be 1.2 per μm and the index 2.80; a film's efficiency would be 20.0%."]}, "run_times": {"this_property": ["r²SCAN single point, 2 runs (10 atoms): 16 s (120 k-points) and 23 s (32 k-points) on 4 vCPUs.", "r²SCAN single point with band energies, 2 runs (10 atoms, 32 k-points): 31 s (bands at 4 k-points) and 49 s (bands at 30 k-points) on 4 vCPUs (Intel Xeon).", "HSE06 single point with band energies (10 atoms, 32 k-points, bands at 3 k-points): 22 s on 16 vCPUs (AMD EPYC).", "r²SCAN+SOC single point with band energies (10 atoms, 32 k-points, with a search for the band edges over many further k-points): 4.0 min on 16 vCPUs (Intel Xeon).", "r²SCAN+SOC single point with independent-particle optics (10 atoms, 48 k-points, 1,296-point k-mesh for the optics, 126 empty bands): 70 min on 16 vCPUs (AMD EPYC).", "r²SCAN single point with independent-particle optics (10 atoms, 48 k-points, 1,296-point k-mesh for the optics, 63 empty bands): 95 s on 16 vCPUs (AMD EPYC).", "r²SCAN single point with independent-particle optics (10 atoms, 48 k-points, 63 empty bands, k·p interpolation between the k-points): 10 min on 4 vCPUs (Intel Xeon).", "Together these used 21 vCPU-hours."]}}